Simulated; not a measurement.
{"property": "capture of carriers at a defect's level", "host": "rock-salt MgO", "formula": "MgO", "space_group": "Fm-3m", "defect": "a vacancy of O", "symbol": "v_O", "level": "(+2/+1)", "series": ["Capture at the levels of v_O in rock-salt MgO", "Capture at the (+2/+1) level of v_O in rock-salt MgO, alone and with a neighbouring defect", "Capture at the (+2/+1) level of defects on a site of O in rock-salt MgO", "Capture at the (+2/+1) level of a vacancy on an anion's site, in several hosts"], "method": "Every value is calculated by DFT, and not measured, in our plane-wave PAW DFT code. Each is under its method's name: the screened hybrid HSE06; DD-r²SCAN, which is r²SCAN with a share of 1/ε∞ = 0.333 of unscreened exact exchange; the middle-range hybrid HISS; or plain r²SCAN, whose gap is too narrow. The cell has 160 sites, on r²SCAN's lattice, with one mean-value k-point and smooth cutoffs centred on 510 eV (HSE06 and HISS) and 540 eV (DD-r²SCAN and r²SCAN). Each charge's start came from a search of many sites, shapes and spins in r²SCAN and HSE06, on an earlier build. HSE06 relaxed those starts. To find two states that a downhill path joins, one charge's structure is then given the other charge and relaxed. Each method relaxed both states at those spins, and followed each along the line through the minima, with closed shells kept unpolarised. Lower electronic states were searched for at both minima's structures, and not at the other points. The points take a looser SCF tolerance than the default, which moved a test's energy by under 0.2 meV. Where the carrier leaves its orbital on the defect, the difference of the two curves is extended as a straight line. Levels have Kumagai and Oba's correction (Phys. Rev. B 89, 195205), and count from that method's own band edges. The ions beyond the cell are added, as a second vibration that a point charge displaces, to the relaxation energies, Huang–Rhys factors, light, barriers and cross-sections. Cross-sections follow Alkauskas, Yan and Van de Walle (Phys. Rev. B 90, 075202), on each method's anharmonic curves. All take HSE06's electron–phonon coupling with the bands within 26 meV of the edge, uncorrected for the cell's charge, and a point charge's Sommerfeld factor at HSE06's harmonic mean mass. That analysis is by our own code. There is no spin–orbit coupling, dispersion term, vibrational entropy or narrowing of the gap by vibrations.", "lab_check": {"result": "This kind missed most of the marks that were set before it was compared with measurements. Only its levels passed. The figures are HSE06's, mostly for Si, Ge and GaN, and no gate oxide or silicon nitride was checked.", "levels": "Passed in HSE06 and DD-r²SCAN, and missed in the other two. 55 of 57 were found, and missed by 0.13 eV on average (10% of the gap), and by up to 0.67. DD-r²SCAN's missed by 0.13, HISS's by 0.18 and r²SCAN's by 0.28. Differences within a host missed by 0.14 eV, which is 90% of their mean size, though those over 0.2 eV had the right sign in 93% of pairs. The only three in oxides (Ga₂O₃ and ZnO) were all about 0.4 eV too shallow (34 to 71% of their depth). HSE06's gaps of GaN and AlN are 8% too narrow, and the other hybrids' 5 to 16% too wide. Oxides' gaps may be further off.", "relaxation_energies": "Missed. 20 were too large by 0.17 eV on average (53% of the measured mean), as an offset and not a factor, and the other hybrids' were larger still. In GaN about 0.07 eV of that comes from how the measured ones are defined. Changes within a host were good to 28%, and those over 0.1 eV had the right sign in 96% of pairs. Ten phonon energies were 37% too low, largely as they leave out the ions beyond the cell.", "light": "Missed. All 16 energies were too low, by 0.45 eV on average (17%; DD-r²SCAN's missed by 12% and HISS's by 11%) and by up to 1.3 in ZnO, though changes over 0.2 eV within a host all had the right sign. Ten widths in GaN were within 11% on average, but their order was unreliable.", "cross_sections": "Missed badly. 30 of 44 got a value. The 16 that release under three times their relaxation energy were off by a median factor of 10, and by up to 10⁵. The other 14 were off by a median factor of about 6,000, and by up to 10¹⁰ or more, nearly all too low, as were all 7 at attractive centres.", "barriers": "Missed. The cross-sections' own had a value for only 11, which missed by 0.02 eV on average, or as much as their size. Of the 16 classical barriers on the curves, 8 were under 0.1 eV, and the rest were 0.12 to 2.3 eV. So a high barrier or a small cross-section here doesn't show that the real capture is slow."}, "known_error": "A random sample, of 69 levels of 25 defects, was repeated in HSE06 in a cell about twice as large, at one k-point. In gaps over 2 eV the levels moved by 0.3% of the gap on average, the relaxation energies by 1.5% of their mean and the barriers by 5% of theirs. In narrower gaps those were 1.3%, 7% and 27%, the last mostly in a few cases. Cross-sections typically moved under twofold, but at worst by over 10⁵ (in Ge). By the later, fuller set of those repeats, about one in nine distances between the minima, and one in seven Huang–Rhys factors, moved by 10% or more. Searching 26 crossings in all coordinates changed their barriers by about 20% of their mean, and lowered 5 by over 0.1 eV. In a small cell, VASP's HSE06 repeated 172 sums of the two relaxation energies to 0.3% of their mean in the wider gaps, and to 0.5% in the narrower. In one more it ended in another electronic state, and was 55% higher. A barrier that rests on an extended curve is rough. Searching 61 defects again, with three times the random moves, found a lower state at 7 of their 183 stable charges (4%).", "definitions": "Q is the mass-weighted distance along the straight line from the higher charge's minimum (x = 0) to the lower's (x = 1). A charge's relaxation energy is its energy at the other's structure above its own minimum. Its phonon energy is from the cell's curvature along Q about that minimum, and its Huang–Rhys factor counts the phonons in its relaxation. A barrier on the curves is the least classical energy at which the two states meet, with the carrier at its band's edge. Tunnelling or a crossing off the line can make a real activation energy far lower, and a repulsive centre's field adds to it. Marcus's is (released − λ)²/4λ, for the mean relaxation energy λ, where the two are within twofold. A capture is inverted if it releases more than the final charge's relaxation energy. Light's energies are vertical ones, between the level and that band's edge. They're given where they lie in the gap and both charges keep the carrier on the defect, and don't show that it glows. A width is at half height, for a Gaussian. It takes one vibration along the line for all those in the cell, and so is narrower than they would give wherever soft and stiff ones both take part. A cross-section is for direct capture by many phonons alone, into one final structure, and is the coefficient over √(3kT/m), with the density-of-states mass. It leaves out capture through excited or hydrogen-like states, other vibrations, Auger capture and light, so a real one can be far larger. The carrier is taken to be in its band, though many oxides trap holes by themselves. A host's atom between the sites, with an empty site beside it, has sometimes just swung aside by about 1 Å, with its bonds whole. A small v is a vacancy.", "band_gap_eV": {"HSE06": 6.54, "DD-r²SCAN": 8.62, "HISS": 7.81, "r²SCAN": 5.69}, "level_above_valence_band_eV": {"HSE06": 2.56, "DD-r²SCAN": 3.62, "HISS": 3.21, "r²SCAN": 1.77}, "distance_between_the_minima_u½Å": {"HSE06": 1.42, "DD-r²SCAN": 1.44, "HISS": 1.45, "r²SCAN": 1.39}, "longest_move_of_an_atom_Å": {"HSE06": 0.09, "DD-r²SCAN": 0.1, "HISS": 0.1, "r²SCAN": 0.09}, "part_of_each_relaxation_energy_from_ions_beyond_the_cell_eV": 0.42, "states": [{"charge": 2, "net_spin_μB": 0, "structure_in_HSE06": "A 6-fold site of O is empty.", "relaxation_energy_eV": {"HSE06": 1.22, "DD-r²SCAN": 1.3, "HISS": 1.32, "r²SCAN": 1.18}, "phonon_energy_meV": {"HSE06": 58, "DD-r²SCAN": 60, "HISS": 60, "r²SCAN": 58}, "Huang_Rhys_factor": {"HSE06": 18.0, "DD-r²SCAN": 20.0, "HISS": 20.0, "r²SCAN": 18.0}}, {"charge": 1, "net_spin_μB": 1, "structure_in_HSE06": "A 6-fold site of O is empty.", "relaxation_energy_eV": {"HSE06": 1.25, "DD-r²SCAN": 1.33, "HISS": 1.34, "r²SCAN": 1.22}, "phonon_energy_meV": {"HSE06": 60, "DD-r²SCAN": 61, "HISS": 61, "r²SCAN": 60}, "Huang_Rhys_factor": {"HSE06": 19.0, "DD-r²SCAN": 20.0, "HISS": 20.0, "r²SCAN": 18.0}}], "electron_capture": {"reaction": "v_O(+2) + e⁻ → v_O(+1)", "centre": "attractive", "energy_released_eV": {"HSE06": 3.98, "DD-r²SCAN": 5.0, "HISS": 4.6, "r²SCAN": 3.92}, "barrier_rests_on_an_extended_curve_in": "DD-r²SCAN", "barrier_on_the_curves_eV": {"DD-r²SCAN": "over 2.5"}, "Marcus's_barrier_eV": {"HSE06": 1.52, "DD-r²SCAN": "over 2.5", "HISS": 2.0, "r²SCAN": 1.54}, "emitted_light_eV": {"HSE06": 2.72, "DD-r²SCAN": 3.67, "HISS": 3.26, "r²SCAN": 2.7}, "its_width_at_0_K_eV": {"HSE06": 0.69, "DD-r²SCAN": 0.71, "HISS": 0.72, "r²SCAN": 0.69}, "absorbed_light_that_frees_the_carrier_eV": {"HSE06": 5.19, "DD-r²SCAN": 6.3, "HISS": 5.93, "r²SCAN": 5.1}, "doubts_on_the_cross_section": "In HSE06 the capture releases over three times its relaxation energy, where one vibration gives far too little, and other routes usually take over. An attractive centre often captures much faster through its hydrogen-like states.", "direct_multiphonon_cross_section_at_300_K_cm²": {"HSE06": 3.1e-23, "DD-r²SCAN": "under 1e-24", "HISS": "under 1e-24", "r²SCAN": 3.1e-23}, "in_HSE06": {"coupling_eV_per_u½Å": 0.17, "coupling_taken_at": "v_O(+1)", "Sommerfeld_factor_at_300_K": 20.0, "coefficient_at_300_K_cm³_per_s": 6.1e-16, "cross_section_cm²": {"150 K": 1.1e-23, "450 K": 2.9e-22}, "its_activation_energy_near_300_K_eV": 0.1}}, "hole_capture": {"reaction": "v_O(+1) + h⁺ → v_O(+2)", "centre": "repulsive", "energy_released_eV": {"HSE06": 2.56, "DD-r²SCAN": 3.62, "HISS": 3.21, "r²SCAN": 1.77}, "barrier_on_the_curves_eV": {"r²SCAN": 0.08}, "Marcus's_barrier_eV": {"HSE06": 0.36, "DD-r²SCAN": 1.01, "HISS": 0.66, "r²SCAN": 0.07}, "emitted_light_eV": {"HSE06": 1.35, "DD-r²SCAN": 2.32, "HISS": 1.88, "r²SCAN": 0.59}, "its_width_at_0_K_eV": {"HSE06": 0.67, "DD-r²SCAN": 0.7, "HISS": 0.71}, "absorbed_light_that_frees_the_carrier_eV": {"HSE06": 3.82, "DD-r²SCAN": 4.95, "HISS": 4.55, "r²SCAN": 2.99}, "doubts_on_the_cross_section": "The coupling along the line is very weak, as it is where symmetry forbids it, so other vibrations, or a band just past the edge, may carry the capture.", "direct_multiphonon_cross_section_at_300_K_cm²": {"HSE06": 1.8e-24, "DD-r²SCAN": "under 1e-24", "HISS": "under 1e-24", "r²SCAN": 5.4e-22}, "in_HSE06": {"coupling_eV_per_u½Å": 0.0006, "coupling_taken_at": "v_O(+2)", "Sommerfeld_factor_at_300_K": 0.0013, "coefficient_at_300_K_cm³_per_s": 1.4e-17, "cross_section_cm²": {"150 K": "under 1e-24", "450 K": 1.1e-23}, "its_activation_energy_near_300_K_eV": 0.11}}, "agreement_between_methods": {"the_level_lies": {"in the gap's lower half": "HSE06, DD-r²SCAN, HISS and r²SCAN"}, "the_lower_barrier_on_the_curves_is": {"the hole's": "HSE06, DD-r²SCAN, HISS and r²SCAN"}, "the_electron's_capture_is": {"inverted": "HSE06, DD-r²SCAN, HISS and r²SCAN"}, "the_hole's_capture_is": {"inverted": "HSE06, DD-r²SCAN, HISS and r²SCAN"}, "range_of_λ_among_the_hybrids_as_percent_of_its_mean": 8}, "atoms_in_HSE06": {"orbital_that_takes_the_carrier": "By Löwdin's projections at x = 0.5 and one k-point, which can make like atoms differ, it has 11% on Mg3 (mostly s), 11% on Mg4 (mostly s), 11% on Mg1 (mostly s), 11% on Mg2 (mostly s), 11% on Mg6 (mostly s) and 11% on Mg5 (mostly s), and 2% on the half of the atoms that is furthest from the defect.", "bonds_and_near_distances_that_change_most_Å_from_+2_to_+1": ["Mg6–Mg5 4.610 → 4.421", "Mg3–Mg4 4.603 → 4.419", "Mg1–Mg2 4.603 → 4.419", "Mg6–O5 1.950 → 2.013", "Mg3–O4 1.950 → 2.013", "Mg1–O3 1.950 → 2.013", "O6–Mg5 1.950 → 2.013", "O1–Mg4 1.950 → 2.013", "Mg2–O2 1.950 → 2.013"], "shortest_distances_between_a_vacancy's_neighbours_Å": ["Mg–Mg 3.25 → 3.12 (2.97 in the perfect crystal)", "Mg–Mg 3.26 → 3.12 (2.97 in the perfect crystal)", "Mg–Mg 3.25 → 3.12 (2.97 in the perfect crystal)", "Mg–Mg 3.25 → 3.12 (2.97 in the perfect crystal)", "Mg–Mg 3.26 → 3.13 (2.97 in the perfect crystal)", "Mg–Mg 3.26 → 3.13 (2.97 in the perfect crystal)"], "columns": "atom | place at x = 0, in Å from the defect's middle | move to x = 1, in Å | moments at x = 0 and 1, in μB | Bader charges likewise", "nearest_atoms": ["Mg1 | -2.30 0.00 0.00 | 0.09 0.00 0.00 | 0.00 0.11 | 1.72 1.71", "Mg2 | 2.30 0.00 0.00 | -0.09 0.00 0.00 | 0.00 0.11 | 1.72 1.71", "Mg3 | 0.00 0.00 -2.30 | 0.00 0.00 0.09 | 0.00 0.11 | 1.72 1.71", "Mg4 | 0.00 0.00 2.30 | 0.00 0.00 -0.09 | 0.00 0.11 | 1.72 1.71", "Mg5 | 0.00 2.31 0.00 | 0.00 -0.09 0.00 | 0.00 0.11 | 1.72 1.71", "Mg6 | 0.00 -2.31 0.00 | 0.00 0.09 0.00 | 0.00 0.11 | 1.72 1.71", "O1 | 0.00 0.00 4.25 | 0.00 0.00 -0.03 | 0.00 0.00 | -1.74 -1.74", "O2 | 4.25 0.00 0.00 | -0.03 0.00 0.00 | 0.00 0.00 | -1.74 -1.74", "O3 | -4.25 0.00 0.00 | 0.03 0.00 0.00 | 0.00 0.00 | -1.74 -1.74", "O4 | 0.00 0.00 -4.25 | 0.00 0.00 0.03 | 0.00 0.00 | -1.74 -1.74", "O5 | 0.00 -4.25 0.00 | 0.00 0.03 0.00 | 0.00 0.00 | -1.74 -1.74", "O6 | 0.00 4.25 0.00 | 0.00 -0.03 0.00 | 0.00 0.00 | -1.74 -1.74"], "Bader_electrons_on_no_atom_in_the_whole_cell": [0.0, 0.6]}, "curves_in_HSE06": {"columns": "x | Q in u½Å | the cell's energy in eV above its own minimum, of v_O(+2) | of v_O(+1). Brackets mark a point that the curve leaves out, as one charge's electrons are changing their state there or before it, and a dash one that wasn't obtained.", "points": ["-1.80 | -2.55 | 2.601 | (5.960)", "-1.32 | -1.87 | 1.401 | 4.268", "-0.86 | -1.22 | 0.600 | 2.822", "-0.42 | -0.59 | 0.140 | 1.658", "0.00 | 0.00 | 0.000 | 0.833", "0.25 | 0.35 | 0.050 | 0.471", "0.50 | 0.71 | 0.200 | 0.211", "0.75 | 1.06 | 0.449 | 0.053", "1.00 | 1.42 | 0.796 | 0.000", "1.41 | 1.99 | 1.571 | 0.142", "1.84 | 2.60 | 2.657 | 0.602", "2.27 | 3.22 | 4.026 | 1.402", "2.73 | 3.86 | (5.690) | 2.601"]}, "host_crystal": {"primitive_cell_Å": ["2.1019 -2.1019 0.0000", "-2.1019 0.0000 -2.1019", "2.1019 2.1019 0.0000"], "supercell_matrix": [[1, 4, 5], [-1, -2, 3], [3, -2, -1]], "nearest_image_Å": 12.6, "means_over_directions_in_r²SCAN": {"optical_permittivity": 3.01, "static_permittivity": 9.8, "mean_longitudinal_optical_phonon_meV": 89}, "masses_of_one_band_and_valley_in_HSE06": {"electron": {"density_of_states": 0.36, "harmonic_mean": 0.36}, "hole": {"density_of_states": 2.3, "harmonic_mean": 0.86}}}, "run_times": ["HSE06 relaxation and search for lower electronic states in our DFT code, 2 runs (159 atoms): 17 to 20 s each on one H100.", "HSE06 relaxation and search for lower electronic states in our DFT code (159 atoms): 31 s on one H200.", "HSE06 in our DFT code: both charges' relaxations, the points of both curves, and the searches for lower electronic states (159 atoms): 138 s on one H100.", "HSE06 relaxation of the perfect supercell, and band edges in the primitive cell, in our DFT code (160 atoms): 14 s on one H200.", "HSE06 electron–phonon couplings with the band edges in our DFT code (159 atoms): 106 s on one H100.", "DD-r²SCAN in our DFT code: both charges' relaxations, the points of both curves, and the searches for lower electronic states (159 atoms): 178 s on one H100.", "DD-r²SCAN relaxation of the perfect supercell, and band edges in the primitive cell, in our DFT code (160 atoms): 20 s on one H200.", "HISS in our DFT code: both charges' relaxations, the points of both curves, and the searches for lower electronic states (159 atoms): 168 s on one H100.", "HISS relaxation of the perfect supercell, and band edges in the primitive cell, in our DFT code (160 atoms): 35 s on one H200.", "r²SCAN in our DFT code: both charges' relaxations, the points of both curves, and the searches for lower electronic states (159 atoms): 808 s on 32 vCPUs (Intel Xeon).", "r²SCAN relaxation of the perfect supercell, and band edges in the primitive cell, in our DFT code (160 atoms): 13 s on 32 vCPUs (AMD EPYC)."]}